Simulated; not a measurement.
{"formula": "C13H14ClNO2S2", "space_group": "P2_1", "property": "refractive index and optical absorption", "method": {"name": "r²SCAN+rVV10 by independent particles, moved to HSE06's gap, without excitons, local fields, phonons or spin–orbit coupling", "program": "dft", "known_error": "In our tests on three crystals of molecules or rare-gas atoms the refractive index was 6 to 9% too high, partly because their relaxed cells are denser than the measured ones."}, "notes": ["Local fields, which are strong in a molecule or a molecular ion, would lower the index most along its bonds, and can halve the birefringence, though they hardly changed a carbonate's.", "The onsets rest on HSE06's gap, which is too narrow in such crystals, and leave out excitons, which lower a real edge and so take back much of that error, or reverse it. In our two tests, that gap lay 0.3 and 0.4 eV above the measured edge of absorption.", "Coordinates of k are in the reciprocal axes of the conventional cell.", "The remaining notes are on the crystal's structure and ground state.", "In a crystal of molecules, the gap in r²SCAN+rVV10 was typically 35 to 45% narrower than by G₀W₀ in our tests."], "structure": {"cell": {"a": 7.598, "b": 8.194, "c": 11.443, "beta": 91.9}, "sites": [["C", "2a", 0.0197, 0, 0.254], ["C", "2a", 0.0335, 0.3773, 0.942], ["C", "2a", 0.0341, 0.3314, 0.5757], ["C", "2a", 0.0912, 0.5867, 0.3224], ["C", "2a", 0.1202, 0.7305, 0.3857], ["C", "2a", 0.1255, 0.4159, 0.6829], ["C", "2a", 0.2313, 0.4947, 0.2838], ["C", "2a", 0.2575, 0.966, 0.115], ["C", "2a", 0.2672, 0.5365, 0.6487], ["C", "2a", 0.2924, 0.7817, 0.4096], ["C", "2a", 0.298, 0.8295, 0.0305], ["C", "2a", 0.4015, 0.5489, 0.3097], ["C", "2a", 0.4347, 0.691, 0.3725], ["H", "2a", 0.0135, 0.9257, 0.4857], ["H", "2a", 0.0427, 0.0456, 0.6961], ["H", "2a", 0.1273, 0.2002, 0.4473], ["H", "2a", 0.1822, 0.3184, 0.7369], ["H", "2a", 0.2098, 0.3823, 0.2357], ["H", "2a", 0.2085, 0.6505, 0.6177], ["H", "2a", 0.2686, 0.0862, 0.0742], ["H", "2a", 0.3161, 0.8926, 0.4597], ["H", "2a", 0.355, 0.5635, 0.7236], ["H", "2a", 0.3287, 0.7145, 0.0749], ["H", "2a", 0.3412, 0.9614, 0.1941], ["H", "2a", 0.3442, 0.4866, 0.5784], ["H", "2a", 0.4022, 0.8615, 0.9718], ["H", "2a", 0.4311, 0.2263, 0.6051], ["O", "2a", 0.1076, 0.1089, 0.2995], ["O", "2a", 0.1659, 0.2347, 0.5254], ["N", "2a", 0.0733, 0.9384, 0.147], ["S", "2a", 0.0936, 0.8058, 0.9457], ["S", "2a", 0.2509, 0.3788, 0.9532], ["Cl", "2a", 0.4204, 0.9338, 0.7359]], "relaxed_in": "r²SCAN+rVV10", "starting_structure": "a measured one from the Crystallography Open Database"}, "values": {"refractive_index_at_long_wavelengths": 1.76, "electronic_permittivity": 3.11, "refractive_index_at_589_nm": 1.81, "refractive_index_at_589_nm_by_polarisation": {"along b": 1.73, "nearly perpendicular to the ab plane": 1.74, "at 5° from a": 1.95}, "birefringence_at_long_wavelengths": 0.186, "birefringence_at_589_nm": 0.219, "abbe_number": 20, "onset_of_direct_absorption_at_1_per_μm_eV": 3.68, "onset_above_band_gap_eV": 0.09, "onset_of_direct_absorption_at_10_per_μm_eV": 4.03, "direct_absorption_at_589_nm_per_μm": 0, "efficiency_of_an_ideal_solar_cell_0.5_μm_thick_by_direct_absorption_percent": 0.7}, "ground_state": {"method": "r²SCAN+rVV10", "program": "dft", "energy_above_hull_meV_per_atom": 218, "magnetic_order": "none"}, "notes_on_the_results": {"notes": ["Every transition is moved up by 0.89 eV, which makes the least direct gap 3.62 eV, as in HSE06. The band gap in HSE06 is 3.58 eV, and without phonons nothing is absorbed between the two.", "The transition across r²SCAN+rVV10's least direct gap, at the zone-boundary point k = (0, 0, 0.5), is weak: its Kane energy 2|p|²/m is 0.02 eV, as a mean over polarisations. The first transition at that point whose mean Kane energy is 1 eV or more lies 1.99 eV higher.", "The polarisations' onsets lie close together: their spread, from where one reaches 1 per μm to where all do, is 0.07 eV.", "Up to 11 eV, the mean ε₂, smoothed by 0.1 eV, has 5 peaks, of which the lowest in energy and the most prominent are 2.0 at 4.2 eV, 1.9 at 5.0 eV, 3.4 at 5.6 eV and 3.0 at 6.2 eV."]}, "run_times": {"this_property": ["HSE06 single point with band energies (66 atoms, 18 k-points, bands at 6 k-points): 37 s on 32 vCPUs (Intel Xeon).", "r²SCAN+rVV10 single point with independent-particle optics (66 atoms, 24 k-points, 12-point k-mesh for the optics, 269 bands, k·p interpolation between the k-points): 65 s on 16 vCPUs (Intel Xeon).", "r²SCAN+rVV10 single point with independent-particle optics (66 atoms, 24 k-points, 1 k-point for the optics, 95 empty bands): 63 s on 16 vCPUs (Intel Xeon).", "Together these used 54 vCPU-minutes."]}}